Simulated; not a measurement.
{"title": "Selective deposition: binding and first reactions of RuO₄ [ruthenium tetroxide] on amorphous Al₂O₃ with 7.2 OH per nm²", "notation": "A star marks what is bound to the surface.", "series": [{"series": "Selective deposition: RuO₄ [ruthenium tetroxide] on each surface", "what_changes": "the surface"}, {"series": "Selective deposition: each precursor on amorphous Al₂O₃ with 7.2 OH per nm²", "what_changes": "the precursor"}], "method": {"slab": "The slab was cut from a glass that the learned potential PET-MAD-S 1.6 quenched from the melt, and that r²SCAN+rVV10 relaxed to zero stress. Its lower part is held, and carries three split water molecules. That potential placed the water, and annealed the slab, and r²SCAN+rVV10 then chose among several forms. For this record DFT relaxed all but the 52 held atoms of the slab's 111 (Al₃₆H₁₄O₆₁), in a periodic cell of 10.36 by 10.70 Å at 90° (1.11 nm²) that is 30 Å high.", "dft": "Plane-wave PAW DFT, with a cutoff of 540 eV (around which the plane waves fade out), the Γ point alone, Gaussian smearing of 0.01 eV and a dipole correction. Each gas is one molecule in a box, at the same cutoff. Structures were converged on r²SCAN+rVV10's own forces, to 0.03 eV/Å unless a doubt says otherwise, by our optimiser, in which a learned potential only chooses the next point. Each energy is then a single point with a search for lower electronic states, magnetic ones included. The values in HSE06-D3(BJ), optB88-vdW, rev-vdW-DF2 and ωB97M-V are such single points on r²SCAN+rVV10's structures, and not those methods' own minima or saddles. ωB97M-V was run only where r²SCAN+rVV10 gives the slab a gap of over 1.2 eV in all the states concerned.", "search_for_poses": "Poses of the whole molecule were proposed by the learned potential PET-MAD-S 1.6.0 and another learned potential, from 208 starts and by brief heating. DFT relaxed 6 of the lowest. The bound state is the lowest that stayed whole, of those and of the reactions' own starts, and a lower one may exist.", "search_for_reactions": "The sorts of reaction were chosen by rule, from the molecule's groups and the face's sites. Each was searched with the potential PET-MAD (PET-MAD-S 1.6, learned from r²SCAN without spin), with D3(BJ) added, from many docked starts at a few sites of each kind and from the lowest poses, by climbing from half-made bonds and by driving them. A second search with a learned potential proposed further paths. DFT followed the likeliest paths of the likeliest sorts, going by their tops and by how firmly their products are held. A product is its own path's, and a lower one may lie at another site. A saddle has a negative curvature in DFT, and was followed down on both sides. No barrier was searched for between the gas, the bound state and a path's own start. A lower path, or another reaction altogether, may exist.", "warnings": "The optimiser's points go through the program's interface for dynamics, which can warn of a trajectory's energy whenever the search jumps to an unrelated structure. A real change of electronic state at a given structure shows against its single point, and is then listed as a doubt.", "states": "All of these are r²SCAN+rVV10's, unless a key names another method. An atom's number is its place in the cell, and a bonded neighbour is any atom within about 1.3 times the sum of the covalent radii, which at a saddle can be a mere contact. Energies count from the surface before the step, with any arriving gas far away. An imaginary wavenumber is from DFT's curvature along a direction that the optimiser's model gave, so its size is a lower limit. Atoms' moments are Hirshfeld's. A slab's gap and edges are those of the whole thin slab at its k-points, surface states and underside included, so they aren't the material's own. Where a molecule has no bound empty level, its LUMO is a state of its box. The dipole is the whole cell's, and is positive where its positive end is on top. Lists of vibrations hold the other atoms still, and so can give a smaller imaginary one. Positions are those of the molecule and the atoms that hold it, with the vacuum along +z."}, "known_errors": ["This method's transition states missed our check against measurements: r²SCAN+rVV10 put 18 of 19, mostly of small molecules on silicon and metals, lower against the gas than experiments do, and was off by 0.38 eV on average (76% of their mean size, or 3.7 decades in a rate at 250 °C), and rev-vdW-DF2 by 0.30 eV (59%). A second check judged r²SCAN+rVV10's mean errors by pass marks that we fixed beforehand. Its measurements are mostly of small molecules, and its desorptions mostly of weakly bound ones, near 200 K. The 55 free-energy barriers to desorption from metals were 22% off, mostly too high, which passes, but is no better than guessing one value for all (rev-vdW-DF2 was 30% off, mostly too low, and misses). Without Au and Ag r²SCAN+rVV10's error is 32%, which would miss. The 31 on bare oxides and graphite were 18% off, which passes (rev-vdW-DF2 was 29% off, and misses). The 20 prefactors of desorption were 1.5 decades off, mostly too high, which only just passes, but is no better than guessing one value for all. The 16 free-energy barriers to a first reaction on metals were 26% off, mostly too low, which misses (rev-vdW-DF2 was 26% off, mostly too low, and misses). The 14 free-energy barriers to a layer's decomposition on metals were 51% off, mostly too high, which misses, and is no better than guessing one value for all (rev-vdW-DF2 was 50% off, and misses). The worst was four times too high, in a perfect layer that left its fragments no free site, and 3 more layers gave no value. The 10 chances that a precursor reacts at a collision were 4.2 decades off, too high in 8, which misses, and is no better than guessing one value for all (rev-vdW-DF2 was 4.0 decades off, too high in 8, and misses). About half of those references are our estimates from the dose that saturates a face, whereas the calculation is for its best site. The 12 chances that H₂ or CH₄ reacts at a collision with a metal were 1.6 decades off, too high in 12, which passes (rev-vdW-DF2 was 1.0 decades off, too high in 10, and passes). The 43 full layers' densities were 27% off, which misses. On metals the outcome was right for 42 of 43 molecules that react on heating, and 18 of 27 that leave whole, which misses. Another 5 of its slowest cases hadn't ended. No rate was checked for a precursor of Mo, Ru or Hf, on a native oxide, or for any precursor on a layer.", "In r²SCAN+rVV10, 39 bound states moved by 0.02 eV on average (1% of the binding), and by 0.2 eV at most. The tops of 34 fastest reactions moved by 0.11 eV (11% of the barrier): four were lower by 0.1 to 0.5 eV, and three were higher, the worst by 0.8 and 1.2 eV. Once a slower reaction's top fell by 0.5 eV, which made it the fastest. Both searches share their potentials and their rules for sites, so they can miss the same path.", "Outside the rates, energies are electronic ones, extrapolated to no smearing, with no zero-point, thermal or entropy terms and no spin–orbit coupling. They hold for this slab and coverage, and the slab's size wasn't varied for this case.", "The face is one ideal slab, without steps, defects or impurities other than any that its description names, and it carries one such molecule in each cell.", "These are calculated steps on ideal slabs, and no forecast of whether or where a film grows, even where the methods agree. A rule that we built on such steps called 22 of 50 published cases of selective deposition rightly (44%), where always saying “no selectivity” gets 25.", "The Al₂O₃ slab isn't in its lowest form. The values here count from the slab as it was prepared, unless they say otherwise."], "doubts": ["This is one patch of 1.1 nm² of one glass, whose sites differ from each other and from other patches'.", "Some of these results are doubtful; see the notes after them."], "binding": {"value": {"quantity": "adsorption energy, which is negative where it binds. With its sign turned it's the barrier to desorption, if none lies in the way of adsorption", "eV": {"r²SCAN+rVV10": -0.96, "HSE06-D3(BJ)": -0.92, "optB88-vdW": -0.88, "rev-vdW-DF2": -0.7, "ωB97M-V": -0.84}, "agreement": "The slab's 5 methods with dispersion agree on the sign, and span 0.26 eV, or 27% of r²SCAN+rVV10's value."}, "relaxed_poses_above_the_lowest_in_r²SCAN+rVV10_eV": "0.00, 0.05, 0.05, 0.05, 0.20, 0.24. These are the relaxations' own energies, before any search for a lower magnetic state.", "held_by": "no bond or hydrogen bond, going by distances", "shortest_distances_Å": {"its Ru to the face's O": 2.49}, "states": {"the surface alone": {"bonded_neighbours_Å": {"Al63": "O66 1.78, O48 1.82, O79 1.82, O77 1.85, O52 1.96", "O106": "H107 0.96, Al75 1.71"}, "bader_charges_e": {"Al63": 2.6, "O106": -1.44}, "gap_eV": {"r²SCAN+rVV10": 4.59, "HSE06-D3(BJ)": 5.68}, "band_edges_from_the_vacuum_eV": {"r²SCAN+rVV10": {"highest_filled": -6.72, "lowest_empty": -2.14}, "HSE06-D3(BJ)": {"highest_filled": -7.6, "lowest_empty": -1.92}}, "dipole_e_Å": -0.24}, "the free molecule": {"bonded_neighbours_Å": {"Ru112": "O116 1.68, O113 1.68, O115 1.68, O114 1.68", "O114": "Ru112 1.68"}, "bader_charges_e": {"Ru112": 2.42, "O114": -0.61}, "homo_lumo_gap_eV": {"r²SCAN+rVV10": 3.5, "HSE06-D3(BJ)": 4.49}}, "the bound molecule": {"bonded_neighbours_Å": {"Al63": "O79 1.79, O66 1.79, O48 1.84, O77 1.85, O52 1.97", "O106": "H107 0.96, Al75 1.77", "Ru112": "O115 1.69, O113 1.69, O116 1.69, O114 1.70", "O114": "Ru112 1.70"}, "bader_charges_e": {"Al63": 2.6, "O106": -1.38, "Ru112": 2.45, "O114": -0.72, "sum over the atoms from the gas": -0.13}, "gap_eV": {"r²SCAN+rVV10": 1.51, "HSE06-D3(BJ)": 2.51}, "dipole_e_Å": -0.34}}, "vibrations": {"method": "r²SCAN+rVV10, harmonic, with imaginary wavenumbers written as negative", "moving_atoms": "HO6Ru", "zero_point_energy_less_the_reactants_eV": 0.04, "wavenumbers_per_cm": [2757, 1344, 960, 951, 947, 924, 912, 767, 655, 486, 447, 406, 387, 380, 361, 320, 312, 265, 171, 138, 74, 60, 51, 19]}, "positions_Å": "O48 -0.63 1.31 12.21; O52 2.30 1.47 13.23; Al63 0.40 1.23 13.73; O66 0.98 -0.46 13.53; Al75 -1.15 2.50 15.71; O77 -0.95 0.83 14.94; O79 0.19 2.89 14.35; O106 -0.19 2.44 17.20; H107 -0.09 3.26 17.68; Ru112 1.92 1.21 17.66; O113 3.40 0.46 17.98; O114 1.84 1.20 15.96; O115 0.75 0.24 18.39; O116 2.11 2.74 18.35"}, "reactions": [{"sort": "addition of the face's O–H to its oxo ligand", "equation": "O–H* + RuO₄ → O–RuO₃(OH)* (path 1 of 2)", "reacting_bonds": {"where_the_path's_search_began": "at an OH bonded to two Al, with that group's own hydrogen, from a start that also touches an OH bonded to one Al", "bonds_to_form": ["H111–O114", "Ru112–O85"], "bonds_to_break": ["O85–H111"], "pairs_that_the_search_drew_together": ["Ru112–O109"]}, "outcome": "One saddle was found on the path.", "values": [{"quantity": "barrier, from the bound molecule to the highest saddle", "eV": {"r²SCAN+rVV10": 1.61, "HSE06-D3(BJ)": 1.84, "optB88-vdW": 1.47, "rev-vdW-DF2": 1.47}, "agreement": "The slab's 4 methods with dispersion span 0.37 eV, or 23% of r²SCAN+rVV10's value."}, {"quantity": "energy of the highest saddle, from the reactants apart", "eV": {"r²SCAN+rVV10": 0.65, "HSE06-D3(BJ)": 0.92, "optB88-vdW": 0.59, "rev-vdW-DF2": 0.77}, "agreement": "The slab's 4 methods with dispersion agree on the sign, and span 0.33 eV, or 51% of r²SCAN+rVV10's value."}, {"quantity": "reaction energy with all the products on the surface, from the reactants apart", "eV": {"r²SCAN+rVV10": -0.37, "HSE06-D3(BJ)": 0.07, "optB88-vdW": -0.36, "rev-vdW-DF2": -0.16}, "agreement": "The slab's 4 methods with dispersion disagree on the sign, and span 0.44 eV, or 119% of r²SCAN+rVV10's value."}], "notes": ["In HSE06-D3(BJ) the atoms' moments differ much from r²SCAN+rVV10's in the saddle and the path's end."], "states": [{"state": "the path's start", "is": "a minimum", "energy_eV": -0.91, "lengths_Å": {"H111–O114": 2.83, "Ru112–O85": 3.81, "O85–H111": 0.98, "Ru112–O109": 3.63}, "bonded_neighbours_Å": {"O85": "H111 0.98, Al83 1.88, Al73 1.94", "O109": "H110 0.96, Al73 1.79", "H111": "O85 0.98", "Ru112": "O115 1.68, O116 1.69, O113 1.69, O114 1.70", "O114": "Ru112 1.70"}, "bader_charges_e": {"O85": -1.5, "O109": -1.4, "H111": 0.62, "Ru112": 2.45, "O114": -0.72, "sum over the atoms from the gas": -0.12}, "gap_eV": {"r²SCAN+rVV10": 1.44, "HSE06-D3(BJ)": 2.43}, "dipole_e_Å": -0.25}, {"state": "the saddle", "is": "a saddle", "energy_eV": 0.65, "lengths_Å": {"H111–O114": 1.01, "Ru112–O85": 2.81, "O85–H111": 1.6, "Ru112–O109": 2.2}, "angles_deg": {"O85–H111–O114": 145, "H111–O85–Ru112": 54}, "imaginary_wavenumber_per_cm": 180, "bonded_neighbours_Å": {"O85": "Al83 1.78, Al73 1.83, Al55 2.36", "O109": "H110 0.96, Al73 1.87, Ru112 2.20", "H111": "O114 1.01", "Ru112": "O115 1.68, O113 1.68, O116 1.69, O114 1.87, O109 2.20", "O114": "H111 1.01, Ru112 1.87"}, "bader_charges_e": {"O85": -1.6, "O109": -1.29, "H111": 0.64, "Ru112": 2.43, "O114": -0.95, "sum over the atoms from the gas": -0.19}, "gap_eV": {"r²SCAN+rVV10": 0.11, "HSE06-D3(BJ)": 0.74}, "dipole_e_Å": -0.03, "other_bonds_since_the_reactants": "O74–Al83 parted"}, {"state": "the path's end", "is": "a minimum", "energy_eV": -0.37, "lengths_Å": {"H111–O114": 0.99, "Ru112–O85": 2.17, "O85–H111": 3.34, "Ru112–O109": 2.1}, "bonded_neighbours_Å": {"O85": "Al83 1.82, Al73 1.87, Ru112 2.17", "O109": "H110 0.96, Al73 1.91, Ru112 2.10", "H111": "O114 0.99", "Ru112": "O115 1.68, O116 1.69, O113 1.71, O114 1.99, O109 2.10, O85 2.17", "O114": "H111 0.99, Ru112 1.99"}, "bader_charges_e": {"O85": -1.47, "O109": -1.21, "H111": 0.62, "Ru112": 2.47, "O114": -1.07, "sum over the atoms from the gas": -0.38}, "gap_eV": {"r²SCAN+rVV10": 0.6, "HSE06-D3(BJ)": 1.63}, "dipole_e_Å": -0.06, "other_bonds_since_the_reactants": "O74–Al83 parted"}], "vibrations_at_its_top": {"method": "r²SCAN+rVV10, harmonic, with imaginary wavenumbers written as negative", "moving_atoms": "H2O6Ru", "zero_point_energy_less_the_reactants_eV": -0.0, "wavenumbers_per_cm": [3823, 2835, 1008, 980, 951, 935, 916, 895, 706, 647, 509, 458, 423, 398, 380, 366, 339, 331, 314, 207, 189, 139, 130, 67, 41, 23, -173]}, "positions_Å": {"the saddle": "Al55 2.57 10.38 12.71; Al73 2.82 8.35 14.89; Al83 4.98 10.83 14.23; O85 3.51 10.05 14.85; O109 3.12 8.56 16.72; H110 2.80 7.89 17.34; H111 2.20 10.63 15.55; Ru112 3.20 10.58 17.60; O113 4.86 10.40 17.36; O114 1.76 10.84 16.44; O115 2.70 9.73 18.95; O116 3.13 12.20 18.09", "the path's end": "Al73 2.77 8.35 14.89; Al83 5.00 10.83 14.30; O85 3.50 10.06 14.98; O109 3.14 8.55 16.75; H110 2.62 8.08 17.42; H111 0.85 11.22 16.65; Ru112 3.23 10.63 17.06; O113 4.94 10.66 16.89; O114 1.32 10.35 16.57; O115 3.04 10.26 18.69; O116 2.85 12.26 16.84"}}, {"sort": "addition of the face's O–H to its oxo ligand", "equation": "O–H* + RuO₄ → O–RuO₃(OH)* (path 2 of 2)", "reacting_bonds": {"where_the_path's_search_began": "at an OH bonded to one Al, with that group's own hydrogen", "bonds_to_form": ["H107–O116", "Ru112–O106"], "bonds_to_break": ["O106–H107"]}, "outcome": "One saddle was found on the path.", "doubts": ["Some of these results are doubtful; see the notes after them."], "values": [{"quantity": "barrier, from the bound molecule to the highest saddle", "eV": {"r²SCAN+rVV10": 1.33, "HSE06-D3(BJ)": 1.47, "optB88-vdW": 1.28, "rev-vdW-DF2": 1.24}, "agreement": "The slab's 4 methods with dispersion span 0.23 eV, or 17% of r²SCAN+rVV10's value."}, {"quantity": "energy of the highest saddle, from the reactants apart", "eV": {"r²SCAN+rVV10": 0.37, "HSE06-D3(BJ)": 0.55, "optB88-vdW": 0.4, "rev-vdW-DF2": 0.53}, "agreement": "The slab's 4 methods with dispersion agree on the sign, and span 0.18 eV, or 49% of r²SCAN+rVV10's value."}, {"quantity": "reaction energy with all the products on the surface, from the reactants apart", "eV": {"r²SCAN+rVV10": -0.07, "HSE06-D3(BJ)": 0.07, "optB88-vdW": -0.03, "rev-vdW-DF2": 0.13}, "agreement": "The slab's 4 methods with dispersion disagree on the sign, and span 0.20 eV, about a value near zero."}], "notes": ["HSE06-D3(BJ)'s values are less sure, since the program warned of the saddle (dispersion reference change)."], "states": [{"state": "the saddle", "is": "a saddle", "energy_eV": 0.37, "lengths_Å": {"H107–O116": 1.16, "Ru112–O106": 2.06, "O106–H107": 1.27}, "angles_deg": {"O106–H107–O116": 131, "H107–O106–Ru112": 74}, "imaginary_wavenumber_per_cm": 1274, "bonded_neighbours_Å": {"O106": "Al75 1.79, Ru112 2.06", "H107": "O116 1.16", "Ru112": "O115 1.68, O113 1.70, O114 1.72, O116 1.83, O106 2.06", "O116": "H107 1.16, Ru112 1.83"}, "bader_charges_e": {"O106": -1.26, "H107": 0.63, "Ru112": 2.43, "O116": -0.85, "sum over the atoms from the gas": -0.35}, "gap_eV": {"r²SCAN+rVV10": 1.11, "HSE06-D3(BJ)": 2.12}, "dipole_e_Å": -0.38, "other_bonds_since_the_reactants": "Al63–O114 and O69–H108 formed, and O79–H108 parted"}, {"state": "the path's end", "is": "a minimum", "energy_eV": -0.07, "lengths_Å": {"H107–O116": 0.97, "Ru112–O106": 1.87, "O106–H107": 1.93}, "bonded_neighbours_Å": {"O106": "Al75 1.79, Ru112 1.87", "H107": "O116 0.97", "Ru112": "O115 1.69, O113 1.70, O114 1.72, O106 1.87, O116 1.93", "O116": "H107 0.97, Ru112 1.93"}, "bader_charges_e": {"O106": -1.15, "H107": 0.59, "Ru112": 2.46, "O116": -0.94, "sum over the atoms from the gas": -0.42}, "gap_eV": {"r²SCAN+rVV10": 1.24, "HSE06-D3(BJ)": 2.27}, "dipole_e_Å": -0.45, "other_bonds_since_the_reactants": "Al63–O114 and O69–H108 formed, and O79–H108 parted"}], "notes_on_the_results": {"doubts": ["By the path's start, O79–H108 parted too. The energies include that."]}}], "rates": {"about": "Rates are by transition-state theory, from each named method's energies on r²SCAN+rVV10's structures, with a value for each temperature. The spread is the range of the methods' logarithms. rev-vdW-DF2 and optB88-vdW are close kin, so their agreement shows little. Gases are ideal, with their translation, rigid rotation, symmetry number and spin. Calculated vibrations are r²SCAN+rVV10's harmonic ones, of the whole molecule and of the surface's light atoms that it engages. A small imaginary one counts as real, and any under 50 cm⁻¹ is raised to that. Estimated vibrations come from a rule of ours, which turns a gas's rigid motions into soft vibrations and is fitted to calculated ones, so their prefactors are only typical ones. On 919 calculated states, most of them outside that fit, it misses the free energy's thermal part by 12% on average (about 13-fold in a rate at 280 °C), and by far more with bulky ligands, so it's shifted to match a like calculated state where there is one. Every site is taken to cover 0.2 nm², to match the calculated one, to ignore its neighbours and to trap each molecule that strikes it while it's empty. Desorption follows from that by detailed balance. “At once” marks a constant over kT/h, about 10¹³ s⁻¹, where this theory fails and no spread is given. A reaction's rate is how fast an unreacted site is converted for good, if that were its only reaction. A product can fall back until its by-product leaves, or until a further step uses it up, which is assumed to take a second. Only the time that a site spends unreacted is counted, so a rate can exceed that step's. The rate includes the wait for a molecule, so it can't exceed the collisions, and methods that all reach that limit may still differ on the barrier. Tunnelling, other conformers and a weakly bound molecule's free gliding are left out, so the spread isn't the whole error. These are single steps on an ideal face, and not rates of growth.", "celsius": [150, 250, 350, 450], "gas_pressure_Pa": 10, "log10_collisions_with_a_site_per_second": [4.3, 4.3, 4.2, 4.2], "the_whole_molecule": {"vibrations": "calculated", "entropy_of_adsorption_J_per_mol_K_at_250_C_and_1_bar": -151, "desorption": {"log10_prefactor_per_second_at_250_C": 15.9, "arrhenius_activation_energy_eV_at_250_C": {"r²SCAN+rVV10": 0.83, "rev-vdW-DF2": 0.57, "optB88-vdW": 0.75, "HSE06-D3(BJ)": 0.79, "ωB97M-V": 0.71}, "log10_rate_constant_per_second": {"r²SCAN+rVV10": [6.0, 7.9, 9.2, 10.1], "rev-vdW-DF2": [9.1, 10.4, 11.3, 11.9], "optB88-vdW": [7.0, 8.7, 9.8, 10.6], "HSE06-D3(BJ)": [6.5, 8.3, 9.5, 10.4], "ωB97M-V": [7.4, 9.1, 10.2, 10.9], "spread": [3.1, 2.5, 2.1, 1.8]}}, "log10_share_of_sites_taken_if_it_did_not_react": {"r²SCAN+rVV10": [-1.7, -3.7, -5.0, -5.9], "rev-vdW-DF2": [-4.8, -6.2, -7.1, -7.7], "optB88-vdW": [-2.7, -4.4, -5.6, -6.5], "HSE06-D3(BJ)": [-2.2, -4.1, -5.3, -6.2], "ωB97M-V": [-3.1, -4.8, -5.9, -6.7], "spread": [3.1, 2.5, 2.1, 1.8]}}, "reactions": [{"equation": "O–H* + RuO₄ → O–RuO₃(OH)* (path 1 of 2)", "note": "By r²SCAN+rVV10 at 150 °C its product mostly falls back, so its rate rests on the assumed further step, and would be higher if that is quicker.", "vibrations": "calculated", "over_its_transition_state_from_the_bound_molecule": {"log10_prefactor_per_second_at_250_C": 11.8, "arrhenius_activation_energy_eV_at_250_C": {"r²SCAN+rVV10": 1.55, "rev-vdW-DF2": 1.41, "optB88-vdW": 1.41, "HSE06-D3(BJ)": 1.78}, "log10_rate_constant_per_second": {"r²SCAN+rVV10": [-6.6, -3.1, -0.7, 1.0], "rev-vdW-DF2": [-4.9, -1.7, 0.4, 2.0], "optB88-vdW": [-4.9, -1.7, 0.4, 2.0], "HSE06-D3(BJ)": [-9.3, -5.3, -2.5, -0.6], "spread": [4.4, 3.6, 2.9, 2.6]}}, "log10_reverse_rate_constant_per_second": {"r²SCAN+rVV10": [1.9, 4.1, 5.7, 6.8], "rev-vdW-DF2": [2.9, 5.0, 6.4, 7.4], "optB88-vdW": [2.7, 4.8, 6.2, 7.3], "HSE06-D3(BJ)": [3.9, 5.7, 7.0, 7.9], "spread": [2.0, 1.6, 1.3, 1.1]}, "log10_rate_of_first_reaching_its_product_per_site_per_second": {"r²SCAN+rVV10": [-8.3, -6.8, -5.7, -4.9], "rev-vdW-DF2": [-9.7, -7.9, -6.6, -5.7], "optB88-vdW": [-7.6, -6.2, -5.2, -4.4], "HSE06-D3(BJ)": [-11.5, -9.4, -7.9, -6.8], "spread": [3.9, 3.2, 2.7, 2.4]}, "log10_rate_per_site_per_second_if_it_were_the_only_reaction": {"r²SCAN+rVV10": [-10.2, -10.9, -11.3, -11.6], "rev-vdW-DF2": [-12.6, -12.9, -13.0, -13.1], "optB88-vdW": [-10.3, -11.0, -11.4, -11.7], "HSE06-D3(BJ)": [-15.4, -15.1, -14.9, -14.7], "spread": [5.2, 4.2, 3.6, 3.1]}}, {"equation": "O–H* + RuO₄ → O–RuO₃(OH)* (path 2 of 2)", "note": "By r²SCAN+rVV10 at 150 °C its product mostly falls back, so its rate rests on the assumed further step, and would be higher if that is quicker.", "vibrations": "calculated and estimated", "over_its_transition_state_from_the_bound_molecule": {"log10_prefactor_per_second_at_250_C": 12.0, "log10_rate_constant_per_second": {"r²SCAN+rVV10": [-2.5, 0.2, 2.1, 3.5], "rev-vdW-DF2": [-1.5, 1.1, 2.9, 4.1], "optB88-vdW": [-2.0, 0.7, 2.5, 3.8], "HSE06-D3(BJ)": [-4.2, -1.1, 1.0, 2.5], "spread": [2.7, 2.2, 1.9, 1.6]}}, "log10_rate_per_site_per_second_if_it_were_the_only_reaction": {"r²SCAN+rVV10": [-13.7, -13.7, -13.7, -13.7], "rev-vdW-DF2": [-16.2, -15.7, -15.4, -15.1], "optB88-vdW": [-14.2, -14.1, -14.1, -14.0], "HSE06-D3(BJ)": [-15.4, -15.1, -14.9, -14.7], "spread": [2.5, 2.0, 1.7, 1.4]}}]}, "notes_on_the_results": {"doubts": ["One of the face's protons moved to, or well towards, another atom under the bound molecule. The binding includes that, and no barrier to it was searched for.", "D3's coefficients for Ru switch near these structures, by a step of about 0.09 eV for each such atom, so HSE06-D3(BJ)'s values are less sure."]}, "run_times": ["placing of the adsorbate's starts, by geometry alone: 2 s on 4 vCPUs (Intel Xeon).", "relaxations with a learned potential, and not DFT, 2 runs (116 atoms): 3 to 27 s each on one shared H100.", "anneals by molecular dynamics, and relaxations with a learned potential, and not DFT, 3 runs (116 atoms): 32 to 77 s each on one shared H100.", "search for poses with the learned potential PET-MAD-S 1.6.0 and D3 (116 atoms): 1,908 s on 16 vCPUs (AMD EPYC).", "r²SCAN+rVV10 relaxation, with the learned potential PET-MAD choosing the steps, 12 runs (111 to 116 atoms): 32 to 129 s each on 16 vCPUs (AMD EPYC).", "r²SCAN+rVV10 single point, with a search for lower electronic states, 13 runs (111 to 116 atoms): 37 to 96 s each on 16 vCPUs (AMD EPYC).", "r²SCAN+rVV10 relaxation of a molecule in the DFT code, with the learned potential PET-MAD choosing the steps (5 atoms): 27 s on 8 vCPUs (AMD EPYC).", "r²SCAN+rVV10 single point of a molecule in the DFT code, with a search for lower electronic states (5 atoms): 35 s on 8 vCPUs (AMD EPYC).", "search for the step's paths with the learned potential PET-MAD and D3(BJ) (116 atoms): 4,228 s on 16 vCPUs (Intel Xeon).", "first guesses at the step's saddles with the learned potential PET-MAD and D3(BJ) (116 atoms): 328 s on 16 vCPUs (Intel Xeon).", "searches for saddles and their ends with a learned potential, and not DFT, 3 runs (116 atoms): 40 to 73 s each on one shared H100.", "turning groups about their bonds, with no energies: 2 s on 4 vCPUs (Intel Xeon).", "checks of the proposed structures with the learned potential PET-MAD and D3(BJ) (116 atoms): 274 s on 8 vCPUs (Intel Xeon).", "r²SCAN+rVV10 search for saddles and their ends in the DFT code, with the learned potential PET-MAD choosing the steps, 2 runs (116 atoms): 361 to 1,119 s each on 16 vCPUs (AMD EPYC).", "rev-vdW-DF2 single point of a molecule in the DFT code, with a search for lower electronic states (5 atoms): 14 s on 8 vCPUs (AMD EPYC).", "optB88-vdW single point of a molecule in the DFT code, with a search for lower electronic states (5 atoms): 13 s on 8 vCPUs (AMD EPYC).", "HSE06-D3(BJ) single point of a molecule in the DFT code, with a search for lower electronic states (5 atoms): 16 s on 8 vCPUs (AMD EPYC).", "rev-vdW-DF2 single point, with a search for lower electronic states, 2 runs (111 to 116 atoms): 30 to 46 s each on 16 vCPUs (AMD EPYC).", "optB88-vdW single point, with a search for lower electronic states, 2 runs (111 to 116 atoms): 39 to 41 s each on 16 vCPUs (AMD EPYC).", "HSE06-D3(BJ) single point, with a search for lower electronic states, 2 runs (111 to 116 atoms): 14 to 15 s each on one H200.", "rev-vdW-DF2 single points on 3 structures in the DFT code, with a search for lower electronic states, 2 runs (116 atoms): 153 to 178 s each on 16 vCPUs (AMD EPYC).", "optB88-vdW single points on 3 structures in the DFT code, with a search for lower electronic states, 2 runs (116 atoms): 140 to 156 s each on 16 vCPUs (AMD EPYC).", "HSE06-D3(BJ) single points on 3 structures in the DFT code, with a search for lower electronic states, 2 runs (116 atoms): 49 to 79 s each on one H200.", "r²SCAN+rVV10 force constants by finite differences in the DFT code, 8 runs (111 to 116 atoms): 109 to 538 s each on 16 vCPUs (AMD EPYC).", "r²SCAN+rVV10 force constants by finite differences in the DFT code (5 atoms): 96 s on 8 vCPUs (AMD EPYC).", "ωB97M-V single point, with a search for lower electronic states, 2 runs (111 to 116 atoms): 23 s each on one H200.", "ωB97M-V single point of a molecule in the DFT code, with a search for lower electronic states (5 atoms): 36 s on 8 vCPUs (AMD EPYC)."]}